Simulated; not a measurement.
{"series": "on Ge(100)-(2×1), with one H on each dimer atom: M(NMe₂)₄ binds at Ge–H and loses NMe₂ as HNMe₂", "what_changes": "the central atom M", "about": "These values are gathered from the members' own records, and the series may have further members that aren't given here. A pair of members is compared in the methods that have both. The methods disagree on it if two put it in opposite orders, each by more than any stated margin, and it's otherwise too close to tell if one is within that margin. Signs are counted likewise. A percentage is null where the mean size is within the margin. Agreement between methods doesn't show that they're right.", "quantities": [{"quantity": "the barrier from the lowest earlier minimum on the surface to the saddle, in eV"}, {"quantity": "the largest rise on the whole way from the reactants to the products, any desorption included, in eV"}, {"quantity": "the saddle's energy from the gas, in eV"}, {"quantity": "the adsorption energy, in eV", "methods_and_checks": [{"for": ["Hf", "Ti", "Zr"], "about": "Plane-wave PAW DFT on slabs in the DFT code, with no zero-point terms. A learned potential proposed the structures, r²SCAN+rVV10 converged them, and any other method is a single point on those. This sort of step hasn't been checked against measurements. Where 17 of our saddles' energies from the gas were set against experiments, mostly for small molecules on silicon and metals, r²SCAN+rVV10 was off by 0.38 eV on average (70% of their mean size), and too low in 16. On the same structures the error was 0.30 eV (55%) in rev-vdW-DF2, 0.28 eV (51%) in RPBE. RPBE has no dispersion term, so can put a state that dispersion binds, as it does a large adsorbed molecule, far too high. The methods' agreement is therefore also counted without it."}, {"for": ["Sn"], "about": "Plane-wave PAW DFT on slabs in the DFT code, with no zero-point terms. A learned potential proposed the structures, r²SCAN+rVV10 converged them, and any other method is a single point on those. This sort of step hasn't been checked against measurements. Where 17 of our saddles' energies from the gas were set against experiments, mostly for small molecules on silicon and metals, r²SCAN+rVV10 was off by 0.38 eV on average (70% of their mean size), and too low in 16. On the same structures the error was 0.30 eV (55%) in rev-vdW-DF2, 0.28 eV (51%) in RPBE. RPBE has no dispersion term, so can put a state that dispersion binds, as it does a large adsorbed molecule, far too high. The methods' agreement is therefore also counted without it. A value “on a cluster” is a hybrid's on the slab, corrected to the named method on a cluster that is cut from it, and so isn't independent of that hybrid's."}], "members": [{"member": "Hf", "r²SCAN+rVV10": -0.69, "HSE06-D3(BJ)": -0.84, "rev-vdW-DF2": -0.61, "RPBE": 0.53, "ωB97M-V": -0.8}, {"member": "Sn", "r²SCAN+rVV10": -0.72, "HSE06-D3(BJ)": -0.88, "rev-vdW-DF2": -0.61, "RPBE": 0.68, "ωB97M-V on a cluster": -0.84}, {"member": "Ti", "note": "Its own record lists a doubt.", "r²SCAN+rVV10": -0.66, "HSE06-D3(BJ)": -0.8, "rev-vdW-DF2": -0.57, "RPBE": 0.55, "ωB97M-V": -0.76}, {"member": "Zr", "r²SCAN+rVV10": -0.7, "HSE06-D3(BJ)": -0.88, "rev-vdW-DF2": -0.6, "RPBE": 0.68, "ωB97M-V": -0.82}], "agreement": {"margin": 0.03, "all methods but RPBE and ωB97M-V on a cluster": {"on_each_member's_sign": {"agree": 4, "disagree": 0}, "on_each_pair's_order": {"agree": 1, "disagree": 0, "too_close_to_tell": 5}}, "all methods": {"on_each_member's_sign": {"agree": 0, "disagree": 4}, "on_each_pair's_order": {"agree": 0, "disagree": 4, "too_close_to_tell": 2}}, "HSE06-D3(BJ) against r²SCAN+rVV10": {"on_each_member's_sign": {"agree": 4, "disagree": 0}, "on_each_pair's_order": {"agree": 2, "disagree": 0, "too_close_to_tell": 4}, "mean_difference": -0.158, "mean_absolute_difference_as_percent_of_the_mean_size": 22.7, "mean_absolute_difference_in_changes_between_members_as_percent_of_their_mean_size": 68.4}, "rev-vdW-DF2 against r²SCAN+rVV10": {"on_each_member's_sign": {"agree": 4, "disagree": 0}, "on_each_pair's_order": {"agree": 1, "disagree": 0, "too_close_to_tell": 5}, "mean_difference": 0.095, "mean_absolute_difference_as_percent_of_the_mean_size": 13.7, "mean_absolute_difference_in_changes_between_members_as_percent_of_their_mean_size": 52.6}, "ωB97M-V against r²SCAN+rVV10": {"on_each_member's_sign": {"agree": 3, "disagree": 0}, "on_each_pair's_order": {"agree": 1, "disagree": 0, "too_close_to_tell": 2}, "mean_difference": -0.11, "mean_absolute_difference_as_percent_of_the_mean_size": 16.1, "mean_absolute_difference_in_changes_between_members_as_percent_of_their_mean_size": null}, "RPBE against r²SCAN+rVV10": {"on_each_member's_sign": {"agree": 0, "disagree": 4}, "on_each_pair's_order": {"agree": 0, "disagree": 2, "too_close_to_tell": 4}, "mean_difference": 1.3, "mean_absolute_difference_as_percent_of_the_mean_size": 188.1, "mean_absolute_difference_in_changes_between_members_as_percent_of_their_mean_size": 384.2}}}, {"quantity": "the reaction energy, in eV", "methods_and_checks": [{"for": ["Hf", "Ti", "Zr"], "about": "Plane-wave PAW DFT on slabs in the DFT code, with no zero-point terms. A learned potential proposed the structures, r²SCAN+rVV10 converged them, and any other method is a single point on those. This sort of step hasn't been checked against measurements. Where 17 of our saddles' energies from the gas were set against experiments, mostly for small molecules on silicon and metals, r²SCAN+rVV10 was off by 0.38 eV on average (70% of their mean size), and too low in 16. On the same structures the error was 0.30 eV (55%) in rev-vdW-DF2, 0.28 eV (51%) in RPBE. RPBE has no dispersion term, so can put a state that dispersion binds, as it does a large adsorbed molecule, far too high. The methods' agreement is therefore also counted without it."}, {"for": ["Sn"], "about": "Plane-wave PAW DFT on slabs in the DFT code, with no zero-point terms. A learned potential proposed the structures, r²SCAN+rVV10 converged them, and any other method is a single point on those. This sort of step hasn't been checked against measurements. Where 17 of our saddles' energies from the gas were set against experiments, mostly for small molecules on silicon and metals, r²SCAN+rVV10 was off by 0.38 eV on average (70% of their mean size), and too low in 16. On the same structures the error was 0.30 eV (55%) in rev-vdW-DF2, 0.28 eV (51%) in RPBE. RPBE has no dispersion term, so can put a state that dispersion binds, as it does a large adsorbed molecule, far too high. The methods' agreement is therefore also counted without it. A value “on a cluster” is a hybrid's on the slab, corrected to the named method on a cluster that is cut from it, and so isn't independent of that hybrid's."}], "members": [{"member": "Hf", "r²SCAN+rVV10": -0.49, "HSE06-D3(BJ)": -0.76, "rev-vdW-DF2": -0.45, "RPBE": 0.33, "ωB97M-V": -0.55}, {"member": "Sn", "r²SCAN+rVV10": -1.37, "HSE06-D3(BJ)": -1.65, "rev-vdW-DF2": -1.36, "RPBE": -0.54, "ωB97M-V on a cluster": -1.47}, {"member": "Ti", "note": "Its own record lists a doubt.", "r²SCAN+rVV10": -0.47, "HSE06-D3(BJ)": -0.73, "rev-vdW-DF2": -0.44, "RPBE": 0.35, "ωB97M-V": -0.54}, {"member": "Zr", "r²SCAN+rVV10": -0.55, "HSE06-D3(BJ)": -0.81, "rev-vdW-DF2": -0.53, "RPBE": 0.18, "ωB97M-V": -0.58}], "agreement": {"margin": 0.03, "all methods but RPBE and ωB97M-V on a cluster": {"on_each_member's_sign": {"agree": 4, "disagree": 0}, "on_each_pair's_order": {"agree": 4, "disagree": 0, "too_close_to_tell": 2}}, "all methods": {"on_each_member's_sign": {"agree": 1, "disagree": 3}, "on_each_pair's_order": {"agree": 4, "disagree": 0, "too_close_to_tell": 2}}, "HSE06-D3(BJ) against r²SCAN+rVV10": {"on_each_member's_sign": {"agree": 4, "disagree": 0}, "on_each_pair's_order": {"agree": 5, "disagree": 0, "too_close_to_tell": 1}, "mean_difference": -0.267, "mean_absolute_difference_as_percent_of_the_mean_size": 37.2, "mean_absolute_difference_in_changes_between_members_as_percent_of_their_mean_size": 2.5}, "rev-vdW-DF2 against r²SCAN+rVV10": {"on_each_member's_sign": {"agree": 4, "disagree": 0}, "on_each_pair's_order": {"agree": 5, "disagree": 0, "too_close_to_tell": 1}, "mean_difference": 0.025, "mean_absolute_difference_as_percent_of_the_mean_size": 3.5, "mean_absolute_difference_in_changes_between_members_as_percent_of_their_mean_size": 3.6}, "ωB97M-V against r²SCAN+rVV10": {"on_each_member's_sign": {"agree": 3, "disagree": 0}, "on_each_pair's_order": {"agree": 1, "disagree": 0, "too_close_to_tell": 2}, "mean_difference": -0.0533, "mean_absolute_difference_as_percent_of_the_mean_size": 10.6, "mean_absolute_difference_in_changes_between_members_as_percent_of_their_mean_size": 50.0}, "RPBE against r²SCAN+rVV10": {"on_each_member's_sign": {"agree": 1, "disagree": 3}, "on_each_pair's_order": {"agree": 5, "disagree": 0, "too_close_to_tell": 1}, "mean_difference": 0.8, "mean_absolute_difference_as_percent_of_the_mean_size": 111.1, "mean_absolute_difference_in_changes_between_members_as_percent_of_their_mean_size": 10.9}}}]}